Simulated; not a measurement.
{"formula": "ScNb2Ru3", "space_group": "P4/mmm", "property": "plasma frequency and Fermi velocity", "method": {"name": "r²SCAN", "program": "The DFT code and BoltzTraP2 26.3.1", "known_error": "In our tests on 28 metals, its plasma frequencies missed the measured ones by 13% in the median and were mostly too high, most of all in the magnets Fe and FeSn, at 1.7 and 2.6 times the measured."}, "notes": ["BoltzTraP2 interpolated the bands from 510 irreducible k-points. The sums over the Fermi surface are at 300 K, without spin–orbit coupling. The plasma frequency is Drude's, unscreened. All electrons are taken to have one mean free path λ, which isn't calculated. Correlations that make electrons heavier are left out.", "These are the figures of the magnetic order that is given, and can change much with that order."], "caution": "The crystal's structure or ground state is in some doubt; see the notes after the results.", "values": {"plasma_frequency_eV": 3.87, "rms_fermi_velocity_1e5_m_per_s": 4.05, "resistivity_times_mean_free_path_1e-16_ohm_m2": 15.1, "lowest_plasma_frequency_eV": 2.36, "highest_plasma_frequency_eV": 4.43, "resistivity_times_mean_free_path_along_best_axis_1e-16_ohm_m2": 11.6, "resistivity_times_mean_free_path_along_worst_axis_1e-16_ohm_m2": 37.3, "spin_polarisation_of_current_percent": -11}, "structure": {"cell": {"a": 3.166, "c": 9.542}, "sites": [["Sc", "1a", 0, 0, 0], ["Nb", "2g", 0, 0, 0.3336], ["Ru", "1d", 0.5, 0.5, 0.5], ["Ru", "2h", 0.5, 0.5, 0.1752]], "relaxed_in": "r²SCAN", "starting_structure": "a calculated one from the Alexandria database"}, "ground_state": {"method": "r²SCAN", "program": "dft", "energy_above_hull_meV_per_atom": 30, "magnetic_order": "ferromagnetic", "kind_of_order_is_decided_in_this_method": false}, "notes_on_the_results": {"notes": ["The plasma frequency is 4.43 eV in the ab plane and 2.36 along c, with a root mean square of 3.87.", "The resistivity times λ is 11.6 × 10⁻¹⁶ Ω m² in the ab plane and 37.3 along c, with a harmonic mean of 15.1.", "The mean plasma frequency is 2.59 eV for the majority spin and 2.88 eV for the minority spin, which add in squares. In these sums the two spins have 0.38 and 0.18 states per eV and atom, with root-mean-square velocities of 3.29 and 5.28 × 10⁵ m/s. With one relaxation time, the current's spin polarisation is 11%, in favour of the minority spin.", "The remaining notes are on the crystal's structure and ground state.", "The magnetic order is undecided, since the lowest states are too close to rank with confidence. DFT often gives a metal weak moments that the real one lacks, so this one's may not be real."]}, "run_times": {"this_property": ["r²SCAN single point with band energies (6 atoms, 968 k-points, bands at 84 k-points, spin-polarised): 33 s on 4 vCPUs (AMD EPYC).", "r²SCAN single point with band energies, 4 runs (6 atoms, 968 k-points, spin-polarised): from 12 s (bands at 216 k-points) to 18 s (bands at 320 k-points) on 16 vCPUs (AMD EPYC), summing to 60 s.", "BoltzTraP2, band interpolation and Boltzmann transport, 3 runs (6 atoms, 18 bands): from 9 s (84 irreducible k-points) to 12 s (510 irreducible k-points) on 4 vCPUs (Intel Xeon), summing to 30 s.", "Together these used 20 vCPU-minutes."]}}